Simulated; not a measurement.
{"formula": "HfAu2", "space_group": "I4/mmm", "property": "relaxed structure and ground state", "method": {"name": "vdW-DF2", "program": "VASP 6.6.1", "in_general": "The crystal is relaxed with density functional theory in VASP, a plane-wave PAW code, using vdW-DF2, a nonlocal van der Waals functional, with spin. DFT starts from a learned potential's guess (PET-MAD or PET-OMat) where that lies near the starting structure, and from the starting structure too where the guess goes far. A few collinear magnetic orders are tried wherever a moment survives, and the relaxation keeps the starting symmetry unless such an order lowers it. All this is at 0 K, for perfectly ordered crystals, without zero-point energy, spin–orbit coupling or a Hubbard U. VASP gives the energies, forces and stresses, and our own optimiser moves the atoms and the cell, with the stress corrected for the finite cutoff."}, "values": {"volume_Å3_per_atom": 20.47, "density_g_per_cm3": 15.48, "formation_energy_eV_per_atom": -0.489, "band_gap_eV": 0.0, "magnetic_order": "none"}, "structure": {"cell": {"a": 3.69, "c": 9.021}, "sites": [["Hf", "2a", 0, 0, 0], ["Au", "4e", 0, 0, 0.3349]], "relaxed_in": "vdW-DF2", "starting_structure": "a calculated one from the Materials Project", "before_relaxation": {"space_group": "I4/mmm", "cell": {"a": 3.546, "c": 8.713}, "sites": [["Hf", "2a", 0, 0, 0], ["Au", "4e", 0, 0, 0.3326]]}}, "notes_on_the_results": {"notes": ["Relaxed HfAu₂: space group I4/mmm, 3 atoms in the primitive cell, 20.47 Å³ per atom, 15.48 g/cm³", "Neighbours: Hf has 10 Au (8 at 3.00 and 2 at 3.02 Å) and 4 Hf at 3.69 Å. Au has 5 Au (1 at 2.98 and 4 at 3.03 Å) and 5 Hf (4 at 3.00 and 1 at 3.02 Å).", "Formation energy: −0.489 eV per atom, from hcp Hf (space group P6_3/mmc) and fcc Au (space group Fm-3m).", "Magnetism: no moments. No lower state came from starting with parallel spins.", "Band gap (vdW-DF2): none, so it is a metal. The density of states at the Fermi level, averaged over about 0.1 eV, is 0.70 per eV per atom."]}, "run_times": {"this_calculation": ["VASP, vdW-DF2 single point, 3 runs (3 atoms, light settings): from 24 s (400 k-points) to 51 s (400 k-points, spin-polarised) on 16 vCPUs, summing to 1.8 min.", "The learned potential PET-OMat, finite-difference Hessian to precondition DFT's relaxation, 2 runs (3 atoms): 7 to 8 s each on 4 vCPUs (Intel Xeon).", "VASP, vdW-DF2 relaxation, 2 runs (3 atoms, 3 steps): 78 s (400 k-points) and 2.6 min (1,728 k-points) on 16 vCPUs.", "VASP, vdW-DF2 single point with band energies (3 atoms, 864 k-points, bands at 153 k-points): 54 s on 16 vCPUs (Intel Xeon).", "Together these used 1.8 vCPU-hours."]}}